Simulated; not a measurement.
{"material": "amorphous Hf₇₆Si₂₄ oxide", "nominal_atomic_percent": {"Hf": 25.33, "O": 66.67, "Si": 8.0}, "how_its_cells_were_made": "The learned potential PET-MAD-S 1.6 cooled 6 melts of about 100 atoms (starting temperature 4300 to 4500 K) at 95 to 99 K/ps, with its pressure corrected to DFT's, to 45% of their starting temperature, and then to 300 K in a few ps. VASP, in r²SCAN+rVV10 without spin, then relaxed each glass's atoms and volume at 0 K. Springs kept the hot anions from pairing. So fast a quench leaves more disorder than a real glass has, and the composition may really crystallise or unmix.", "cell": "Number 1 of 6. One cell's values scatter about the glass's.", "atoms_in_the_cell": {"Hf": 25, "O": 66, "Si": 8}, "structure": {"method": "A learned potential's quench, last relaxed in r²SCAN+rVV10 by our DFT code.", "cubic_cell_side_angstrom": 10.868, "positions_angstrom": {"Hf": [[0.73, 9.07, 9.4], [9.46, 9.13, 7.2], [6.53, 10.48, 8.2], [1.36, 4.54, 0.89], [2.77, 7.66, 1.1], [0.06, 1.72, 9.76], [9.01, 4.37, 2.81], [7.84, 0.6, 4.97], [2.77, 2.56, 6.6], [8.11, 7.26, 4.31], [10.11, 5.48, 9.25], [4.49, 0.27, 5.34], [4.75, 5.7, 5.95], [7.94, 5.64, 6.88], [5.38, 9.02, 0.06], [8.44, 8.21, 9.89], [1.85, 6.93, 4.46], [4.14, 4.6, 2.67], [7.91, 2.62, 10.44], [5.68, 3.08, 8.29], [10.45, 4.0, 5.49], [7.01, 5.55, 0.33], [8.03, 10.82, 1.22], [10.25, 7.42, 1.65], [1.44, 1.92, 3.54]], "O": [[9.88, 8.44, 3.47], [7.1, 9.97, 10.24], [8.31, 0.35, 7.3], [3.63, 6.05, 4.14], [1.02, 2.63, 5.6], [0.92, 8.0, 0.22], [9.01, 7.43, 6.16], [2.12, 0.89, 1.92], [8.31, 0.19, 3.16], [6.2, 4.55, 7.01], [3.6, 1.12, 10.51], [8.27, 4.09, 0.96], [9.38, 1.11, 10.87], [1.03, 5.45, 10.01], [3.98, 3.47, 9.29], [9.13, 8.97, 0.85], [3.03, 10.29, 6.39], [7.66, 8.78, 8.05], [6.28, 10.45, 6.11], [8.8, 5.12, 4.78], [5.31, 4.17, 4.43], [2.5, 8.52, 8.32], [4.43, 9.84, 3.86], [6.37, 1.38, 9.12], [1.02, 8.88, 5.04], [1.43, 7.61, 2.61], [0.33, 0.18, 3.71], [4.93, 9.3, 8.83], [6.66, 7.51, 10.76], [4.67, 6.86, 7.65], [2.73, 7.62, 6.08], [7.98, 2.91, 8.16], [6.75, 8.54, 3.72], [3.38, 4.37, 6.57], [1.66, 2.78, 10.71], [10.75, 5.38, 1.89], [0.63, 9.55, 7.33], [7.03, 1.57, 0.9], [9.97, 3.51, 9.98], [8.03, 6.14, 8.79], [10.38, 1.75, 7.89], [4.65, 8.0, 1.96], [3.13, 1.68, 4.71], [10.26, 7.57, 8.69], [2.95, 5.66, 1.22], [9.79, 9.87, 9.19], [4.97, 2.81, 2.41], [6.48, 4.08, 9.96], [0.71, 5.51, 5.01], [9.44, 10.05, 5.37], [3.95, 7.49, 10.21], [4.63, 1.76, 7.0], [2.03, 1.93, 8.44], [2.24, 3.6, 2.58], [6.03, 1.51, 4.51], [7.57, 3.13, 3.37], [9.84, 4.79, 7.29], [8.46, 6.41, 2.5], [10.49, 3.17, 3.49], [8.88, 2.25, 5.75], [6.63, 6.53, 5.5], [5.68, 5.39, 1.67], [3.3, 9.66, 0.62], [1.23, 0.0, 10.41], [9.22, 6.5, 0.02], [6.1, 9.98, 1.72]], "Si": [[6.01, 2.89, 3.64], [8.9, 1.88, 7.35], [5.47, 9.06, 2.92], [2.03, 9.03, 6.58], [2.93, 2.37, 9.73], [2.56, 0.23, 0.55], [4.0, 7.91, 8.63], [10.64, 9.68, 4.28]]}}, "density": {"method": "The volume that VASP's r²SCAN+rVV10 gave after the learned potential's quench.", "known_error": "It was 4% from the measured density (root mean square) in 45 oxide glasses and dense films.", "g_per_cm3": 7.43}, "thermal_conductivity": {"method": "Calculated by the harmonic theory of Allen and Feldman, in r²SCAN+rVV10 without spin, by our plane-wave PAW DFT code. That relaxed the cell's atoms again at its volume, to 0.003 eV/Å, and found its force constants by perturbation theory, at 500 eV and Γ. They were interpolated to 4×4×4 wavevectors, with the long-ranged forces of the Born charges. A mode's diffusivity sums its couplings to the others by the heat flux, and we gave that sum's delta function a Gaussian's standard deviation of 1.2 meV, which is four spacings of the lower half of the modes. The modes have Bose–Einstein statistics, and the structure is frozen at every temperature. Anharmonicity, the long free paths of sound waves, any electrons' heat and a film's interfaces are left out.", "known_error": "It usually reads low, and it failed its check on films. For about 55 bulk oxide glasses at room temperature, it gave a median 0.8 of the measured value, and 0.65 to 1.1 for eight in ten. About a quarter of those were measured as diffusivities, which we multiplied by our own heat capacities. For 19 oxide and nitride films the median was 0.8 too, but that range was 0.5 to 1.6, and it predicted the changes between one laboratory's films no better than assuming none. In–Zn and In–Ga–Zn oxides read 0.45 to 0.75, and no oxide of Hf or Zr could be checked. Other temperatures are nearly unchecked, and the cold values can be much lower still, as Si₃N₄'s was at 100 K.", "at_300_k_w_per_m_k": 0.706, "along_x_y_and_z_at_300_k_w_per_m_k": [0.684, 0.659, 0.774], "by_temperature_w_per_m_k": {"100 K": 0.361, "150 K": 0.488, "200 K": 0.583, "250 K": 0.654, "300 K": 0.706, "400 K": 0.773, "500 K": 0.812, "600 K": 0.836}}, "dielectric_response": {"method": "Perturbation theory in r²SCAN+rVV10 by our DFT code, on a shifted 2×2×2 mesh, with the ions' part from the harmonic modes at Γ. One soft mode can dominate that part in a cell.", "known_error": "These weren't themselves checked against measurements. In 356 oxide cells both constants were a median 2% above those of a method in VASP, whose static constant erred by about 25% against measured oxides. That one was 1.6 to 1.8 times too high for five of nine films with much La or Zr, and only 0.4 to 0.6 of the four highest measured constants, those of Nb₂O₅, SrTa₂O₆, LaLuO₃ and a bismuth borate.", "electronic_dielectric_constant": 3.71, "static_dielectric_constant": 13.3, "mean_born_charges_e": {"Hf": 4.86, "O": -2.27, "Si": 3.59}}, "run_times": ["r²SCAN+rVV10 relaxation, perturbation theory with a field and Allen–Feldman sums in our DFT code (99 atoms): 685 s on 16 vCPUs (AMD EPYC)."]}